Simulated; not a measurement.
{"formula": "NaB3H8", "space_group": "Pmn2_1", "property": "dielectric response", "method": {"name": "r²SCAN perturbation theory for the field, and r²SCAN+rVV10 finite displacements for the vibrations, at 0 K", "program": "dft", "known_error": "In our tests against measurements, in r²SCAN, electronic permittivities of main-group and closed-shell compounds were typically 4% too high (65 crystals)."}, "notes": ["Harmonic stretches of bonds to H lie several per cent above the real ones.", "The indices and the reflectance, at normal incidence, hold well below the gap and above the vibrations, and the polarisability is by Clausius and Mossotti's relation. A single permittivity is a mean over directions, and the single index and the reflectance follow from the mean electronic permittivity. The principal indices are listed lowest first, and the birefringence is their spread.", "Tensors have x along a and y in the plane of a and b, and a Born tensor is that of the atom at its site's listed position, with a row for each direction of the field. An element's sites are numbered in the structure's order.", "The listed frequencies are harmonic, at Γ and transverse, with each degenerate set given once. Stability away from Γ wasn't calculated.", "The remaining notes are on the crystal's structure and ground state.", "The gap in r²SCAN+rVV10 is typically 20 to 30% too narrow, by our tests."], "caution": "Some of these results are doubtful; see the notes after them.", "values": {"static_permittivity": null, "electronic_permittivity": 2.72, "ionic_permittivity": null, "refractive_index": 1.65, "principal_refractive_indices": [1.614, 1.651, 1.683], "birefringence": 0.068, "reflectance_below_the_gap": 0.06, "electronic_polarisability_Å3_per_formula_unit": 8.37, "static_permittivity_tensor": null, "electronic_permittivity_tensor": [[2.83, 0, 0], [0, 2.73, 0], [0, 0, 2.61]], "born_charges_e": [{"site": "Na", "mean": 1.2, "tensor": [[1.15, 0, 0], [0, 1.32, -0.01], [0, 0.07, 1.12]]}, {"site": "B1", "mean": 0.65, "tensor": [[0.96, 0, 0], [0, 0.67, 0.11], [0, 0.1, 0.31]]}, {"site": "B2", "mean": 0.03, "tensor": [[-0.21, 0.21, 0.03], [0.19, -0.02, -0.1], [0, -0.07, 0.31]]}, {"site": "H1", "mean": -0.33, "tensor": [[-0.19, 0, 0], [0, -0.53, 0.23], [0, 0.14, -0.27]]}, {"site": "H2", "mean": -0.29, "tensor": [[-0.21, 0, 0], [0, -0.22, -0.18], [0, -0.11, -0.44]]}, {"site": "H3", "mean": -0.26, "tensor": [[-0.21, -0.1, -0.19], [-0.1, -0.17, -0.06], [-0.11, -0.04, -0.41]]}, {"site": "H4", "mean": -0.09, "tensor": [[-0.19, -0.19, -0.07], [0.04, -0.18, -0.08], [0.01, -0.08, 0.08]]}, {"site": "H5", "mean": -0.29, "tensor": [[-0.25, -0.17, 0.1], [-0.15, -0.26, 0.16], [0.05, 0.12, -0.34]]}], "infrared_active_frequencies_cm-1": [65, 87, 103, 131, 145, 167, 169, 180, 199, 226, 234, 365, 395, 434, 587, 593, 702, 741, 752, 761, 765, 837, 859, 865, 887, 908, 910, 979, 1023, 1031, 1044, 1143, 1196, 1198, 1209, 1228, 1231, 1383, 1474, 1478, 2213, 2215, 2216, 2461, 2466, 2474, 2493, 2505, 2519, 2533, 2534, 2538, 2545], "permittivity_that_each_adds": null, "other_optical_frequencies_cm-1": [94, 138, 193, 225, 313, 723, 820, 893, 981, 1028, 1123, 1217, 1384, 2215, 2494, 2513], "highest_polar_longitudinal_frequency_cm-1": 2559}, "structure": {"cell": {"a": 7.587, "b": 5.768, "c": 4.394}, "sites": [["Na", "2a", 0, 0.0698, 0], ["B", "2a", 0, 0.496, 0.3828], ["B", "4b", 0.117, 0.7478, 0.5036], ["H", "2a", 0, 0.3206, 0.5338], ["H", "2a", 0, 0.4669, 0.1116], ["H", "4b", 0.1747, 0.7689, 0.7575], ["H", "4b", 0.1806, 0.5525, 0.4315], ["H", "4b", 0.1845, 0.8719, 0.3156]], "relaxed_in": "r²SCAN+rVV10", "starting_structure": "a measured one from the Crystallography Open Database"}, "ground_state": {"method": "r²SCAN+rVV10", "program": "dft", "energy_above_hull_meV_per_atom": 56, "magnetic_order": "none"}, "notes_on_the_results": {"notes": ["The static permittivity is too unsure to count as a result. It rests on a polar vibration so soft, at 65 cm⁻¹, that a small error in the forces would change it by more than a fifth. As calculated, the static permittivity would be 11.6 along a, 5.11 along b and 5.56 along c, with a mean of 7.42. The polar vibrations' mean frequency, weighted by what each adds and taken over inverse squares, is only roughly 80 cm⁻¹.", "The lowest optical vibration's kinetic energy is 51% Na, 34% B and 15% H, and the highest one's 89% H and 11% B.", "The remaining notes are on the crystal's structure and ground state.", "Its volume ends 8% smaller than in the measured structure from which it began, which is beyond the usual error."]}, "run_times": {"this_property": ["r²SCAN+rVV10 finite-difference Γ-point phonons with their ground state (24 atoms, 48 k-points): 79 s on 16 vCPUs (AMD EPYC).", "r²SCAN DFPT permittivity and Born charges with their ground state (24 atoms, 48 k-points, further k-points of its own for the field's response): 7 s on 16 vCPUs (AMD EPYC).", "Together these used 23 vCPU-minutes."]}}